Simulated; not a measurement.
{"formula": "TlInTe2", "space_group": "I4/mcm", "property": "the elastic constants, and the bulk, shear and Young's moduli, in a hybrid", "method": {"name": "small strains in a hybrid, starting from the crystal as relaxed in r²SCAN0", "program": "dft", "run_in": "r²SCAN0", "as_run": ["The DFT code strained the relaxed crystal in r²SCAN0. Its stresses are corrected for a coarse k-mesh by runs of r²SCAN."], "in_general": "The crystal is strained slightly along each independent direction, in the hybrid that relaxed it and its own magnetic order. Each cell's atoms are relaxed on a coarse k-mesh, and r²SCAN's change of stress on a fine one corrects for that, except in a magnetic or correlated insulator, or where a strain nearly closes r²SCAN's gap. The moduli are Hill's means at 0 K. The DFT code relaxes the crystal and each strained cell's atoms, and gives the stresses. Our own scripts combine them and fit the constants."}, "notes": ["The DFT code strained the relaxed crystal in r²SCAN0. Its stresses are corrected for a coarse k-mesh by runs of r²SCAN."], "values": {"bulk_modulus_in_GPa": 24, "shear_modulus_in_GPa": 14, "Young's_modulus_in_GPa": 35}, "structure": {"cell": {"a": 8.635, "c": 7.262}, "sites": [["Tl", "4a", 0, 0, 0.25], ["In", "4b", 0, 0.5, 0.25], ["Te", "8h", 0.1754, 0.6754, 0]], "relaxed_in": "r²SCAN0", "starting_structure": "a measured one from the Crystallography Open Database"}, "notes_on_the_results": {"notes": ["Elastic constants in GPa (atoms relaxed under strains of about 1%, x along a and y in the plane of a and b): C₁₁ = 36.4, C₁₂ = 15.7, C₁₃ = 12.8, C₃₃ = 63.8, C₄₄ = 13.5, C₆₆ = 13.1.", "A polycrystal, by Hill's mean: bulk modulus 23.9 GPa, shear modulus 13.9 GPa, Young's modulus 35.0 GPa, Poisson's ratio 0.26.", "Held at the hybrid's lattice and not its own, and with its atoms relaxed, r²SCAN gives a bulk modulus of 24.2 GPa and a shear modulus of 13.7 GPa."]}, "run_times": {"this_calculation": ["r²SCAN relaxation in a fixed cell for the elastic constants, 3 runs (8 atoms, 4×4×4 k-mesh): from 35 s (3 steps) to 54 s (4 steps) on 4 vCPUs (Intel Xeon), summing to 2.4 min.", "r²SCAN relaxation in a fixed cell for the elastic constants, 2 runs (8 atoms, 4×4×4 k-mesh, 5 steps): 12 to 28 s each on 16 vCPUs (AMD EPYC).", "r²SCAN0 relaxation in a fixed cell for the elastic constants, 4 runs (8 atoms, 3×3×3 k-mesh): from 89 s (3 steps) to 4.0 min (2 steps) on 16 vCPUs, summing to 9.8 min.", "r²SCAN single point for the elastic constants, 8 runs (8 atoms): from 4 s (3×3×3 k-mesh) to 7 s (4×4×4 k-mesh) on 4 vCPUs (AMD EPYC), summing to 42 s.", "Together these used 3.0 vCPU-hours."]}}